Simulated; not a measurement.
{"formula": "Rb3Ta(O2)4", "space_group": "I-42m", "property": "surface energy and band edges", "of": {"face": "(0 0 1)", "terminations": ["2 O, with RbTa at 0.15 Å beneath it as cut", "2 O, with 2 Rb at 0.52 Å beneath it as cut"]}, "method": {"name": "r²SCAN on a slab, with HSE06 for the band edges that are marked so", "program": "dft"}, "notes": ["The cut breaks 19.9 Rb–O (2.86 to 3.33 Å), 4.0 O–O (1.49 Å) and 4.0 Ta–O (2.00 Å) bonds per nm², for the two new faces together.", "The slab's two sides differ, so its energy and stress are their means, and any pair of numbers is in the order of the terminations.", "The slab is bare and stoichiometric. A learned potential (PET-OMat) chose its cut and starting positions, from which r²SCAN relaxed it, with its middle held.", "The values leave out spin–orbit coupling.", "The remaining notes are on the crystal's structure and ground state.", "In a wide-gap oxide of Ti, V, Nb, Ta, Mo or W, the gap in r²SCAN is typically 0 to 15% below the measured edge of absorption, by our tests."], "caution": "Some of these results are doubtful; see the notes after them.", "values": {"mean_surface_energy_J_per_m2": null, "ionisation_energy_eV": null, "electron_affinity_eV": null}, "structure": {"cell": {"a": 7.096, "c": 7.977}, "sites": [["Rb", "2a", 0, 0, 0], ["Rb", "4d", 0, 0.5, 0.25], ["Ta", "2b", 0, 0, 0.5], ["O", "8i", 0.135, 0.135, 0.3153], ["O", "8i", 0.2045, 0.2045, 0.4809]], "relaxed_in": "r²SCAN", "starting_structure": "a calculated one from the Materials Project", "slab": {"atoms": 60, "thickness_A": 19.9, "surface_cell": {"a": 7.1, "b": 7.1, "gamma": 90.0}}}, "ground_state": {"method": "r²SCAN", "program": "dft", "energy_above_hull_meV_per_atom": 96, "magnetic_order": "none"}, "notes_on_the_results": {"notes": ["Relaxing forms new O–O bonds of 1.32 Å, as in O₂ or its anion, but the run has none of the spin that those have. So its figures are unreliable, and none is given as a value."], "on_the_method": {"known_error": "None applies, since it gives no value."}}, "run_times": {"this_property": ["The learned potential PET-OMat, first guess at the structure, which DFT may not use (12 atoms): 11 s on 4 vCPUs (Intel Xeon).", "The learned potential PET-OMat, screening and relaxations of candidate slabs, 4 runs (at most 128 atoms): from 79 s (1 face) to 9.0 min (12 faces) on 16 vCPUs, summing to 17 min.", "r²SCAN single point, 2 runs (96 atoms, cell with vacuum): 5 s (6 k-points) and 13 s (40 k-points) on one H100 GPU.", "r²SCAN single point, 13 runs: from 10 s (12 atoms, 63 k-points) to 3.8 min (36 atoms, 64 k-points, cell with vacuum) on 4 vCPUs, summing to 14 min.", "r²SCAN single point, 2 runs: 34 s (12 atoms, 1,160 k-points) and 1.8 min (48 atoms, 81 k-points, cell with vacuum) on 16 vCPUs (AMD EPYC).", "r²SCAN relaxation in a fixed cell, 2 runs (72 atoms, 6 k-points, cell with vacuum): 33 s (5 steps) and 43 s (6 steps) on 16 vCPUs (AMD EPYC).", "r²SCAN relaxation in a fixed cell, 2 runs (cell with vacuum): 4 s (36 atoms, 36 k-points, 4 steps) and 4 s (48 atoms, 6 k-points, 5 steps) on one H100 GPU.", "r²SCAN relaxation in a fixed cell, 2 runs (36 atoms, 9 k-points, cell with vacuum): 36 s (5 steps) and 62 s (8 steps) on 4 vCPUs.", "r²SCAN relaxation in a fixed cell, 3 runs (cell with vacuum): from 26 s (60 atoms, 9 k-points, 5 steps) to 2.0 min (60 atoms, 36 k-points, 6 steps) on 16 vCPUs (Intel Xeon), summing to 3.9 min.", "r²SCAN single point, 6 runs (cell with vacuum): from 12 s (60 atoms, 9 k-points) to 1.7 min (60 atoms, 64 k-points) on 16 vCPUs, summing to 4.9 min.", "r²SCAN single point, 3 runs (cell with vacuum): from 35 s (36 atoms, 4 k-points) to 77 s (48 atoms, 4 k-points) on 4 vCPUs (Intel Xeon), summing to 2.9 min.", "r²SCAN single point with band energies, 3 runs (cell with vacuum): from 58 s (60 atoms, 9 k-points, bands at 16 k-points) to 1.9 min (96 atoms, 6 k-points, bands at 14 k-points) on 16 vCPUs (Intel Xeon), summing to 4.2 min.", "r²SCAN single point with band energies (12 atoms, 3×3×3 k-mesh, bands at 1 k-point): 11 s on 4 vCPUs (Intel Xeon).", "HSE06 single point with band energies, 2 runs (12 atoms, 3×3×3 k-mesh, bands at 1 k-point): 11 to 13 s each on 16 vCPUs.", "HSE06 single point, 4 runs (cell with vacuum): from 53 s (36 atoms, 4 k-points) to 3.0 min (36 atoms, 9 k-points) on 16 vCPUs (Intel Xeon), summing to 7.8 min.", "r²SCAN single point with band energies (12 atoms, 32 k-points, bands at 1 k-point): 4 s on 4 vCPUs (AMD EPYC 9R45).", "Together these used 12 vCPU-hours and 27 s of an H100.", "These runs were for 6 cuts of its faces together."]}}